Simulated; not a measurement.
{"formula": "Hf2Au", "space_group": "I4/mmm", "property": "relaxed structure and ground state", "method": {"name": "PBE+D3", "program": "dft", "in_general": "The crystal is relaxed with density functional theory in a plane-wave PAW code, using PBE+D3, with spin. That is PBE, a GGA functional, with the D3(BJ) correction for dispersion forces. DFT starts from a learned potential's guess (PET-MAD or PET-OMat) where that lies near the starting structure, and from the starting structure too where the guess goes far. A few collinear magnetic orders are tried wherever a moment survives, and the relaxation keeps the starting symmetry unless such an order lowers it. All this is at 0 K, for perfectly ordered crystals, without zero-point energy, spin–orbit coupling or a Hubbard U."}, "structure": {"cell": {"a": 3.215, "c": 11.621}, "sites": [["Hf", "4e", 0, 0, 0.3376], ["Au", "2a", 0, 0, 0]], "relaxed_in": "PBE+D3", "starting_structure": "a measured one from the Crystallography Open Database", "before_relaxation": {"space_group": "I4/mmm", "cell": {"a": 3.231, "c": 11.606}, "sites": [["Hf", "4e", 0, 0, 0.34], ["Au", "2a", 0, 0, 0]]}}, "values": {"volume_Å3_per_atom": 20.02, "density_g_per_cm3": 15.31, "formation_energy_eV_per_atom": -0.439, "band_gap_eV": 0.0, "magnetic_order": "none"}, "measured": ["Measured at an unlisted temperature: a = 3.231 Å and c = 11.606 Å (Transactions of the Metallurgical Society of AIME 224, 195, 1962; COD 1510176). The relaxed volume is 0.9% smaller. In the measured cell, the relaxed fractional coordinates put every atom within 0.03 Å of its measured place."], "notes_on_the_results": {"notes": ["Relaxed Hf₂Au: space group I4/mmm, 3 atoms in the primitive cell, 20.02 Å³ per atom, 15.31 g/cm³", "Neighbours: Hf has 4 Au at 2.96 Å and 9 Hf (4 at 3.05, 4 at 3.22 and 1 at 3.78 Å). Au has 8 Hf at 2.96 Å and 4 Au at 3.22 Å [cuboctahedron].", "Formation energy: −0.439 eV per atom, from hcp Hf (space group P6_3/mmc) and fcc Au (space group Fm-3m).", "Magnetism: no moments. No lower state came from starting with parallel spins.", "Band gap (PBE+D3): none, so it is a metal. The density of states at the Fermi level, averaged over about 0.1 eV, is 0.37 per eV per atom."]}, "run_times": {"this_calculation": ["PBE+D3 single point, 4 runs (3 atoms): from 4 s (512 k-points, light settings) to 6 s (512 k-points, spin-polarised, light settings) on 4 vCPUs (AMD EPYC), summing to 20 s.", "PBE+D3 relaxation, 2 runs (3 atoms, 5 steps): 6 s (800 k-points) and 18 s (3,888 k-points) on 4 vCPUs (AMD EPYC).", "PBE+D3 single point with band energies (3 atoms, 800 k-points, bands at 278 k-points): 8 s on 4 vCPUs (AMD EPYC).", "s-dftd3, D3 dispersion energies at several volumes (3 atoms): 1 s on 4 vCPUs (Intel Xeon).", "Together these used 3.5 vCPU-minutes."]}}